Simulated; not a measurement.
{"film": "phosphosilicate glass with one P to eight Si", "gas": "HF", "bond": "P=O", "reaction": "P=O + HF → P(F)–OH, an addition that leaves a single bond", "method": "Plane-wave PAW DFT in VASP 6.6.1, at Γ, in fixed periodic cells with one molecule and no spin. The learned potential PET-MAD, with D3(BJ), proposed paths from each bond's roomiest sides, chose the bonds that DFT repeats, and chose the optimiser's steps. r²SCAN+rVV10 converged every minimum and saddle on its own forces at 400 eV, and relaxed down both sides of each saddle. Vibrations, and the energies that an outcome or a doubt quotes, are also at those settings. The other energies are single points at those structures, at 600 eV and with harder PAW datasets for most non-metals, in r²SCAN+rVV10, r²SCAN, rev-vdW-DF2 and PBE0-D3(BJ), of which the last three may prefer other structures. The top and the products were also tried as a triplet and with opposed spins, in r²SCAN+rVV10.", "cells": "The film is modelled by 5 periodic cells, with no surface, which were chosen from 12 for a low energy and a wide gap. Each was built from chosen groups, with no dangling bond, by Wooten, Winer and Weaire's bond switching on our own rough springs, at a chosen 2.2 g/cm³, so its chemistry is assumed, and a deposited film has more defects. The learned potential PET-MAD-S 1.6 then relaxed each, with or without a brief anneal, and kept whichever of 50 or more local disturbances lowered it, and r²SCAN+rVV10 relaxed it to zero stress. This record uses 5 of them, with their atoms relaxed again in VASP.", "atoms_in_a_cell": {"Si": 32, "P": 4, "O": 74}, "check_against_measurements": "These reactions missed our check against the literature, which is thin, and covers only H₂O and H₂ at Si–O, Ge–O, Si–Si and Si–N. With zero-point energies, r²SCAN+rVV10's lowest energies of reaction were 0.5 to 1.6 eV under four measured enthalpies, in silica, a sodium silicate and amorphous silicon, with one sign right. That mean error of 1.1 eV, or 530% of their size, misses both our first mark of 35% and the looser 0.3 eV that replaced it. Looking afterwards, we found each measured value between our lowest and typical ones, so these quickly made cells' most strained bonds are probably weaker than those that such measurements see. Only two of three measured orders were right, as H₂ came out harder to free from silicon than from its nitride. Two barriers met their mark of 25% on average, which says little: H₂'s release from silicon was 36% too high, and SiO₂'s typical barrier for H₂O matched a value that a model only extrapolates from the growth of cracks.", "known_errors": "In 14 such reactions of small molecules, all four functionals put the top too low against CCSD(T), by 0.16 to 0.23 eV on average (12 to 18%). So their agreement doesn't bound the error, and a rate may be 10³ to 10⁴ times too high at 25 °C, though tunnelling would raise the true one. Their energies of reaction were 0.03 to 0.05 eV off (4 to 8%). At 26 bonds in films, none of them a sulphide or selenide, our second DFT code agreed in r²SCAN+rVV10 to about 0.01 eV (1 to 2%). So did a 2×2×2 mesh, but for In₂O₃ and silicon's Si–Si, where it was 0.05 to 0.08 eV higher (3 to 13%). The search can miss the molecule's lowest pose near a bond, which leaves a barrier too low. The rest is by the learned potential. In a cell twice as wide, tops moved by 0.05 eV on average (3%) and products by 0.08 eV (13%), mostly down. The choice of random bonds leaves a typical value unsure by about 0.2 eV (11% of a top, and 27% of an energy of reaction), and a lowest value depends on these cells' few most strained bonds. In eight cases of silicon's compounds with no metal, a search with twice the effort moved no lowest or median top or energy of reaction by over 0.07 eV (7% of their mean size).", "definitions": "The molecule H–Y splits across one of the film's bonds M–X, to give M–Y and X–H. Here M is P, X is O, and Y is the molecule's F. Energies over the free gas include the strain of making room in a cell of fixed volume, which a surface would spare, and which can outweigh the bonds' own energies in a dense film or for a large molecule. The molecule reacts alone, inside the film. A second molecule, a surface, a charge or a radical can lower the barrier greatly. Other reactions, as where H goes to an atom that isn't bonded to M, weren't searched, and may be easier or end lower. These products too may lie lower once they have moved further apart. The top is the path's highest saddle, and the barrier counts from the lowest minimum found before it, which is usually the intact molecule near the bond or bound to M. Its way through the film to that minimum isn't included, and may be the slower step. The potential also proposed other forms of the molecule and of the products near the path's two ends, and the ways between those and the path weren't followed. The energy of reaction is that of the products' lowest form found. Where the film relaxed lower once the gas was taken away, energies count from that. Rates are for one bond, by harmonic transition-state theory, with no tunnelling or back reaction. Only the molecule, M, X and X's own H vibrate, none more softly than 60 cm⁻¹. A prefactor goes with the barrier as given, and so holds the zero-point term. The rate at 1 bar is the rate once there times the chance that a molecule is there, in equilibrium with an ideal gas, and free energies have each gas at 1 bar. The film needn't last at these temperatures.", "search": "The cells have 20 such bonds. The potential searched 20 at random. At the random ones it found a saddle at 18 and the molecule splitting at another bond first at 2. Those counts aren't DFT's. The additions with which this gas's paths at P–O begin were tried too. The run times include the searches at P–O, for this gas and for like ones, and count these tries among those from other gases' saddles. A bond's products may be those of another path there, with Y on another side of P.", "summary_eV": {"the lowest top over the free gas": {"r²SCAN+rVV10": -0.05, "r²SCAN": 0.12, "rev-vdW-DF2": 0.01, "PBE0-D3(BJ)": 0.17, "note": "Of the 7 bonds studied, the molecule splits at another bond first at 1. M and X stay bonded."}, "the barrier at the bond with the lowest top": {"r²SCAN+rVV10": 0.63, "r²SCAN": 0.63, "rev-vdW-DF2": 0.5, "PBE0-D3(BJ)": 0.64, "note": "Of the 7 bonds studied, the molecule splits at another bond first at 1. M and X stay bonded."}, "the lowest energy of reaction": {"r²SCAN+rVV10": -0.48, "r²SCAN": -0.32, "rev-vdW-DF2": -0.32, "PBE0-D3(BJ)": -0.34, "note": "M and X stay bonded."}, "a typical top over the free gas": {"r²SCAN+rVV10": 0.43, "r²SCAN": 0.59, "rev-vdW-DF2": 0.5, "PBE0-D3(BJ)": 0.62, "note": "It's over 3 bonds. M and X stay bonded at 3 of them. A doubt at one of them: The path's own end is only 0.17 eV under its top, so the way on to the products' lowest form may pass higher."}, "a typical barrier": {"r²SCAN+rVV10": 1.18, "r²SCAN": 1.19, "rev-vdW-DF2": 1.1, "PBE0-D3(BJ)": 1.25, "note": "It's over 3 bonds. M and X stay bonded at 3 of them. A doubt at one of them: The path's own end is only 0.17 eV under its top, so the way on to the products' lowest form may pass higher."}, "a typical energy of reaction": {"r²SCAN+rVV10": -0.04, "r²SCAN": 0.12, "rev-vdW-DF2": 0.09, "PBE0-D3(BJ)": 0.1, "note": "It's over 3 bonds. M and X stay bonded at 3 of them."}}, "methods_agree_on": {"the sign of the lowest energy of reaction": true, "the sign of a typical energy of reaction": false, "the order of the bonds' tops": true, "the order of their energies of reaction": true}, "bonds": [{"cell": 1, "atoms_M_and_X": [34, 108], "chosen_for": "a low top", "outcome": "The path has 2 saddles. With the rest of the film held, the reacting atoms have no unstable vibration at the top, so their softest stands in for it, and any rate is rougher. M and X stay bonded in the products.", "over_the_free_gas_and_the_bare_film_eV": {"before the top": {"r²SCAN+rVV10": -0.67, "r²SCAN": -0.5, "rev-vdW-DF2": -0.5, "PBE0-D3(BJ)": -0.47}, "top": {"r²SCAN+rVV10": -0.05, "r²SCAN": 0.12, "rev-vdW-DF2": 0.01, "PBE0-D3(BJ)": 0.17}, "products": {"r²SCAN+rVV10": -0.28, "r²SCAN": -0.11, "rev-vdW-DF2": -0.19, "PBE0-D3(BJ)": -0.09}}, "barrier_eV": {"r²SCAN+rVV10": 0.63, "r²SCAN": 0.63, "rev-vdW-DF2": 0.5, "PBE0-D3(BJ)": 0.64}, "r²SCAN+rVV10": {"zero-point_energies_to_add_eV": {"before the top": 0.07, "top": 0.1, "products": 0.13}, "each_step's_start,_saddle_and_end_over_the_path's_start,_at_the_search's_settings,_eV": [[0.0, 0.59, 0.26], [0.26, 0.63, 0.43]], "bare_film": {"M's_neighbours_Å": "O 1.45, O 1.55, O 1.57, O 1.58", "X's_neighbours_Å": "P 1.45", "distances_Å": {"M–X": 1.45}, "Bader_charges": {"M": 3.77, "X": -1.47}, "gap_at_Γ_eV": {"r²SCAN+rVV10": 5.77, "PBE0-D3(BJ)": 7.79}}, "before the top": {"distances_Å": {"M–X": 1.48, "M–Y": 3.06, "Y–H": 1.03, "X–H": 1.34}, "Bader_charges": {"M": 3.8, "X": -1.46, "Y": -0.82, "H": 0.74}, "Y's_neighbours_Å": "H 1.03", "gap_at_Γ_eV": {"r²SCAN+rVV10": 5.95, "PBE0-D3(BJ)": 7.98}}, "top": {"distances_Å": {"M–X": 1.57, "M–Y": 1.96, "Y–H": 2.05, "X–H": 0.97}, "Bader_charges": {"M": 3.78, "X": -1.4, "Y": -0.82, "H": 0.68}, "other_bonds_changed": {"made": {"Si–F(Y)": 1}}, "gap_at_Γ_eV": {"r²SCAN+rVV10": 5.94, "PBE0-D3(BJ)": 7.97}}, "products": {"distances_Å": {"M–X": 1.59, "M–Y": 1.71, "Y–H": 2.02, "X–H": 0.97}, "Bader_charges": {"M": 3.8, "X": -1.38, "Y": -0.82, "H": 0.66}, "Y's_neighbours_Å": "P 1.71", "gap_at_Γ_eV": {"r²SCAN+rVV10": 6.01, "PBE0-D3(BJ)": 8.04}}, "atoms_about_M_at_the_top_Å": "P(M) 0.00 0.00 0.00; O 1.39 0.05 -0.69; O -0.73 1.37 0.21; O(X) -0.26 -1.25 0.91; O -0.89 -0.46 -1.21; F(Y) 0.92 0.69 1.58; H(H) 0.21 -1.22 1.76; Si 0.04 2.54 1.14; O 1.48 2.92 0.50; O 3.51 -0.56 0.84; O -0.16 2.57 2.76; O 1.53 -2.29 3.56; O 2.71 2.16 3.38", "rates": {"25 °C": {"log10_prefactor_per_s": 11.8, "log10_rate_once_there_per_s": 1.2, "log10_rate_at_1_bar_per_s": 1.2, "its_range_over_the_methods": [0.6, 3.1], "free_energy_of_reaction_eV": 0.27}, "400 °C": {"log10_prefactor_per_s": 12.3, "log10_rate_once_there_per_s": 7.6, "log10_rate_at_1_bar_per_s": 4.7, "its_range_over_the_methods": [3.1, 4.7], "free_energy_of_reaction_eV": 0.86}, "900 °C": {"log10_prefactor_per_s": 12.5, "log10_rate_once_there_per_s": 9.8, "log10_rate_at_1_bar_per_s": 4.9, "its_range_over_the_methods": [4.0, 4.9], "free_energy_of_reaction_eV": 1.63}}}}, {"cell": 1, "atoms_M_and_X": [36, 110], "chosen_for": "being typical", "outcome": "The path has 2 saddles. The barrier counts from another minimum of the molecule's, which lies 0.31 eV under the path's start. With the rest of the film held, the reacting atoms have no unstable vibration at the top, so their softest stands in for it, and any rate is rougher. The products' lowest form is 0.11 eV under the path's own end. M and X stay bonded in the products.", "over_the_free_gas_and_the_bare_film_eV": {"before the top": {"r²SCAN+rVV10": -0.8, "r²SCAN": -0.65, "rev-vdW-DF2": -0.66, "PBE0-D3(BJ)": -0.66}, "top": {"r²SCAN+rVV10": 0.31, "r²SCAN": 0.48, "rev-vdW-DF2": 0.36, "PBE0-D3(BJ)": 0.51}, "products": {"r²SCAN+rVV10": 0.01, "r²SCAN": 0.17, "rev-vdW-DF2": 0.16, "PBE0-D3(BJ)": 0.14}}, "barrier_eV": {"r²SCAN+rVV10": 1.11, "r²SCAN": 1.13, "rev-vdW-DF2": 1.02, "PBE0-D3(BJ)": 1.17}, "r²SCAN+rVV10": {"zero-point_energies_to_add_eV": {"before the top": 0.07, "top": 0.11, "products": 0.14}, "each_step's_start,_saddle_and_end_over_the_path's_start,_at_the_search's_settings,_eV": [[0.0, 0.31, 0.16], [0.16, 0.82, 0.65]], "bare_film": {"M's_neighbours_Å": "O 1.45, O 1.55, O 1.55, O 1.59", "X's_neighbours_Å": "P 1.45", "distances_Å": {"M–X": 1.45}, "Bader_charges": {"M": 3.78, "X": -1.48}, "gap_at_Γ_eV": {"r²SCAN+rVV10": 5.77, "PBE0-D3(BJ)": 7.79}}, "before the top": {"distances_Å": {"M–X": 1.45, "M–Y": 4.35, "Y–H": 0.98, "X–H": 4.31}, "Bader_charges": {"M": 3.78, "X": -1.47, "Y": -0.82, "H": 0.76}, "Y's_neighbours_Å": "H 0.98", "gap_at_Γ_eV": {"r²SCAN+rVV10": 5.8, "PBE0-D3(BJ)": 7.83}}, "top": {"distances_Å": {"M–X": 1.55, "M–Y": 1.88, "Y–H": 1.98, "X–H": 0.98}, "Bader_charges": {"M": 3.77, "X": -1.4, "Y": -0.81, "H": 0.67}, "gap_at_Γ_eV": {"r²SCAN+rVV10": 5.5, "PBE0-D3(BJ)": 7.52}}, "products": {"distances_Å": {"M–X": 1.57, "M–Y": 1.63, "Y–H": 3.12, "X–H": 0.98}, "Bader_charges": {"M": 3.82, "X": -1.4, "Y": -0.81, "H": 0.66}, "Y's_neighbours_Å": "P 1.63", "gap_at_Γ_eV": {"r²SCAN+rVV10": 5.68, "PBE0-D3(BJ)": 7.71}}, "atoms_about_M_at_the_top_Å": "P(M) 0.00 0.00 0.00; O(X) -0.67 1.26 0.60; O -0.11 -0.56 -1.45; O 1.27 -0.44 0.83; O -1.07 -0.98 0.65; F(Y) 1.08 1.24 -0.91; H(H) -0.16 2.07 0.39; Si 0.41 0.33 -2.78; P 2.74 -0.97 0.48; O 3.30 -0.54 -0.77; O -0.54 1.60 -3.06; O -3.51 0.74 0.67; O -1.10 3.50 -1.27; O 1.91 0.64 -3.32; O -0.26 3.86 1.10; Si -1.56 4.10 0.15; O -2.81 3.31 0.76; Si 0.59 3.76 2.49", "rates": {"25 °C": {"log10_prefactor_per_s": 11.2, "log10_rate_once_there_per_s": -7.6, "log10_rate_at_1_bar_per_s": -7.6, "its_range_over_the_methods": [-8.6, -6.0], "free_energy_of_reaction_eV": 0.57}, "400 °C": {"log10_prefactor_per_s": 11.5, "log10_rate_once_there_per_s": 3.2, "log10_rate_at_1_bar_per_s": 1.9, "its_range_over_the_methods": [0.5, 1.9], "free_energy_of_reaction_eV": 1.17}, "900 °C": {"log10_prefactor_per_s": 11.6, "log10_rate_once_there_per_s": 6.8, "log10_rate_at_1_bar_per_s": 3.3, "its_range_over_the_methods": [2.4, 3.3], "free_energy_of_reaction_eV": 1.96}}}, "doubts": ["Some of these results are doubtful; see the notes after them."], "notes_on_the_results": {"doubts": ["The path's own end is only 0.17 eV under its top, so the way on to the products' lowest form may pass higher."]}}, {"cell": 2, "atoms_M_and_X": [35, 109], "chosen_for": "being typical", "outcome": "The path has one saddle. M and X stay bonded in the products.", "over_the_free_gas_and_the_bare_film_eV": {"before the top": {"r²SCAN+rVV10": -0.8, "r²SCAN": -0.65, "rev-vdW-DF2": -0.66, "PBE0-D3(BJ)": -0.69}, "top": {"r²SCAN+rVV10": 0.48, "r²SCAN": 0.62, "rev-vdW-DF2": 0.52, "PBE0-D3(BJ)": 0.64}, "products": {"r²SCAN+rVV10": 0.0, "r²SCAN": 0.14, "rev-vdW-DF2": 0.08, "PBE0-D3(BJ)": 0.12}}, "barrier_eV": {"r²SCAN+rVV10": 1.28, "r²SCAN": 1.28, "rev-vdW-DF2": 1.18, "PBE0-D3(BJ)": 1.33}, "r²SCAN+rVV10": {"zero-point_energies_to_add_eV": {"before the top": 0.08, "top": 0.04, "products": 0.13}, "top's_imaginary_wavenumber_with_the_rest_of_the_film_held_per_cm": 404, "bare_film": {"M's_neighbours_Å": "O 1.45, O 1.57, O 1.57, O 1.58", "X's_neighbours_Å": "P 1.45", "distances_Å": {"M–X": 1.45}, "Bader_charges": {"M": 3.76, "X": -1.47}, "gap_at_Γ_eV": {"r²SCAN+rVV10": 5.94, "PBE0-D3(BJ)": 7.93}}, "before the top": {"distances_Å": {"M–X": 1.46, "M–Y": 3.84, "Y–H": 0.97, "X–H": 1.54}, "Bader_charges": {"M": 3.79, "X": -1.48, "Y": -0.81, "H": 0.77}, "Y's_neighbours_Å": "H 0.97", "gap_at_Γ_eV": {"r²SCAN+rVV10": 5.92, "PBE0-D3(BJ)": 7.9}}, "top": {"distances_Å": {"M–X": 1.54, "M–Y": 2.14, "Y–H": 1.42, "X–H": 1.05}, "Bader_charges": {"M": 3.77, "X": -1.42, "Y": -0.78, "H": 0.68}, "gap_at_Γ_eV": {"r²SCAN+rVV10": 5.87, "PBE0-D3(BJ)": 7.86}}, "products": {"distances_Å": {"M–X": 1.59, "M–Y": 1.68, "Y–H": 2.0, "X–H": 0.97}, "Bader_charges": {"M": 3.81, "X": -1.37, "Y": -0.82, "H": 0.65}, "Y's_neighbours_Å": "P 1.68", "gap_at_Γ_eV": {"r²SCAN+rVV10": 5.92, "PBE0-D3(BJ)": 7.89}}, "atoms_about_M_at_the_top_Å": "P(M) 0.00 0.00 0.00; O(X) 0.29 1.43 -0.50; O -1.25 -0.22 0.89; O 0.27 -1.25 -0.87; O 1.20 -0.17 1.04; H(H) -0.52 1.46 -1.18; F(Y) -1.46 0.45 -1.50; Si 1.04 -1.52 -2.30; Si -2.23 -1.47 1.29; O 0.42 -0.58 -3.43", "rates": {"25 °C": {"log10_prefactor_per_s": 12.7, "log10_rate_once_there_per_s": -8.9, "log10_rate_at_1_bar_per_s": -8.9, "its_range_over_the_methods": [-9.8, -7.2], "free_energy_of_reaction_eV": 0.54}, "400 °C": {"log10_prefactor_per_s": 12.4, "log10_rate_once_there_per_s": 2.8, "log10_rate_at_1_bar_per_s": 1.5, "its_range_over_the_methods": [0.4, 1.5], "free_energy_of_reaction_eV": 1.13}, "900 °C": {"log10_prefactor_per_s": 12.3, "log10_rate_once_there_per_s": 6.8, "log10_rate_at_1_bar_per_s": 3.3, "its_range_over_the_methods": [2.6, 3.3], "free_energy_of_reaction_eV": 1.88}}}}, {"cell": 3, "atoms_M_and_X": [33, 107], "chosen_for": "low products", "outcome": "The path has one saddle. M and X stay bonded in the products.", "over_the_free_gas_and_the_bare_film_eV": {"before the top": {"r²SCAN+rVV10": -0.73, "r²SCAN": -0.58, "rev-vdW-DF2": -0.55, "PBE0-D3(BJ)": -0.61}, "top": {"r²SCAN+rVV10": 0.28, "r²SCAN": 0.45, "rev-vdW-DF2": 0.4, "PBE0-D3(BJ)": 0.48}, "products": {"r²SCAN+rVV10": -0.48, "r²SCAN": -0.32, "rev-vdW-DF2": -0.32, "PBE0-D3(BJ)": -0.34}}, "barrier_eV": {"r²SCAN+rVV10": 1.02, "r²SCAN": 1.03, "rev-vdW-DF2": 0.95, "PBE0-D3(BJ)": 1.09}, "r²SCAN+rVV10": {"zero-point_energies_to_add_eV": {"before the top": 0.08, "top": 0.04, "products": 0.13}, "top's_imaginary_wavenumber_with_the_rest_of_the_film_held_per_cm": 400, "bare_film": {"M's_neighbours_Å": "O 1.45, O 1.56, O 1.58, O 1.58", "X's_neighbours_Å": "P 1.45", "distances_Å": {"M–X": 1.45}, "Bader_charges": {"M": 3.76, "X": -1.46}, "gap_at_Γ_eV": {"r²SCAN+rVV10": 5.85, "PBE0-D3(BJ)": 7.85}}, "before the top": {"distances_Å": {"M–X": 1.47, "M–Y": 3.29, "Y–H": 0.98, "X–H": 1.49}, "Bader_charges": {"M": 3.79, "X": -1.47, "Y": -0.8, "H": 0.74}, "Y's_neighbours_Å": "H 0.98", "gap_at_Γ_eV": {"r²SCAN+rVV10": 5.9, "PBE0-D3(BJ)": 7.9}}, "top": {"distances_Å": {"M–X": 1.54, "M–Y": 2.21, "Y–H": 1.39, "X–H": 1.06}, "Bader_charges": {"M": 3.77, "X": -1.43, "Y": -0.78, "H": 0.68}, "gap_at_Γ_eV": {"r²SCAN+rVV10": 5.87, "PBE0-D3(BJ)": 7.93}}, "products": {"distances_Å": {"M–X": 1.59, "M–Y": 1.66, "Y–H": 2.09, "X–H": 0.97}, "Bader_charges": {"M": 3.81, "X": -1.37, "Y": -0.82, "H": 0.64}, "Y's_neighbours_Å": "P 1.66", "gap_at_Γ_eV": {"r²SCAN+rVV10": 5.91, "PBE0-D3(BJ)": 7.91}}, "atoms_about_M_at_the_top_Å": "P(M) 0.00 0.00 0.00; O(X) -0.09 0.26 1.51; O 0.81 0.98 -0.89; O 0.94 -1.24 -0.10; O -1.27 -0.59 -0.70; H(H) -0.66 1.15 1.44; F(Y) -1.16 1.84 0.35; Si -1.23 -1.70 -1.95; O -2.01 3.95 -1.16; O -1.88 1.05 4.06", "rates": {"25 °C": {"log10_prefactor_per_s": 12.9, "log10_rate_once_there_per_s": -4.2, "log10_rate_at_1_bar_per_s": -4.2, "its_range_over_the_methods": [-5.5, -3.2], "free_energy_of_reaction_eV": 0.07}, "400 °C": {"log10_prefactor_per_s": 12.6, "log10_rate_once_there_per_s": 5.0, "log10_rate_at_1_bar_per_s": 3.2, "its_range_over_the_methods": [1.7, 3.2], "free_energy_of_reaction_eV": 0.66}, "900 °C": {"log10_prefactor_per_s": 12.5, "log10_rate_once_there_per_s": 8.1, "log10_rate_at_1_bar_per_s": 4.2, "its_range_over_the_methods": [3.4, 4.2], "free_energy_of_reaction_eV": 1.42}}}}, {"cell": 3, "atoms_M_and_X": [35, 109], "chosen_for": "being typical", "outcome": "The path has one saddle. M and X stay bonded in the products.", "over_the_free_gas_and_the_bare_film_eV": {"before the top": {"r²SCAN+rVV10": -0.64, "r²SCAN": -0.49, "rev-vdW-DF2": -0.48, "PBE0-D3(BJ)": -0.54}, "top": {"r²SCAN+rVV10": 0.51, "r²SCAN": 0.68, "rev-vdW-DF2": 0.62, "PBE0-D3(BJ)": 0.72}, "products": {"r²SCAN+rVV10": -0.12, "r²SCAN": 0.04, "rev-vdW-DF2": 0.02, "PBE0-D3(BJ)": 0.04}}, "barrier_eV": {"r²SCAN+rVV10": 1.15, "r²SCAN": 1.17, "rev-vdW-DF2": 1.09, "PBE0-D3(BJ)": 1.25}, "r²SCAN+rVV10": {"zero-point_energies_to_add_eV": {"before the top": 0.07, "top": 0.05, "products": 0.13}, "top's_imaginary_wavenumber_with_the_rest_of_the_film_held_per_cm": 309, "bare_film": {"M's_neighbours_Å": "O 1.46, O 1.55, O 1.57, O 1.57", "X's_neighbours_Å": "P 1.46", "distances_Å": {"M–X": 1.46}, "Bader_charges": {"M": 3.78, "X": -1.48}, "gap_at_Γ_eV": {"r²SCAN+rVV10": 5.85, "PBE0-D3(BJ)": 7.85}}, "before the top": {"distances_Å": {"M–X": 1.47, "M–Y": 3.18, "Y–H": 0.97, "X–H": 1.57}, "Bader_charges": {"M": 3.8, "X": -1.48, "Y": -0.81, "H": 0.76}, "Y's_neighbours_Å": "H 0.97", "gap_at_Γ_eV": {"r²SCAN+rVV10": 5.86, "PBE0-D3(BJ)": 7.86}}, "top": {"distances_Å": {"M–X": 1.55, "M–Y": 2.22, "Y–H": 1.45, "X–H": 1.04}, "Bader_charges": {"M": 3.79, "X": -1.44, "Y": -0.8, "H": 0.69}, "gap_at_Γ_eV": {"r²SCAN+rVV10": 5.85, "PBE0-D3(BJ)": 7.87}}, "products": {"distances_Å": {"M–X": 1.6, "M–Y": 1.67, "Y–H": 2.09, "X–H": 0.97}, "Bader_charges": {"M": 3.82, "X": -1.4, "Y": -0.83, "H": 0.66}, "Y's_neighbours_Å": "P 1.67", "gap_at_Γ_eV": {"r²SCAN+rVV10": 5.83, "PBE0-D3(BJ)": 7.84}}, "atoms_about_M_at_the_top_Å": "P(M) 0.00 0.00 0.00; O -0.09 -1.03 1.12; O(X) 0.56 1.39 0.36; O 0.40 -0.55 -1.39; O -1.52 0.29 -0.21; H(H) 1.53 1.09 0.58; F(Y) 2.14 -0.23 0.55; Si -2.23 1.36 -1.21; O 1.27 2.76 -2.10; O 2.01 -2.17 2.56; O 3.40 1.56 -1.18; O 3.36 -1.15 -1.69; Si 3.54 -2.44 -0.75; O 3.97 -2.13 0.75; Si 3.58 -1.94 2.30", "rates": {"25 °C": {"log10_prefactor_per_s": 12.4, "log10_rate_once_there_per_s": -7.1, "log10_rate_at_1_bar_per_s": -7.1, "its_range_over_the_methods": [-8.8, -6.2], "free_energy_of_reaction_eV": 0.43}, "400 °C": {"log10_prefactor_per_s": 12.2, "log10_rate_once_there_per_s": 3.6, "log10_rate_at_1_bar_per_s": 1.1, "its_range_over_the_methods": [-0.4, 1.1], "free_energy_of_reaction_eV": 1.02}, "900 °C": {"log10_prefactor_per_s": 12.1, "log10_rate_once_there_per_s": 7.2, "log10_rate_at_1_bar_per_s": 3.0, "its_range_over_the_methods": [2.1, 3.0], "free_energy_of_reaction_eV": 1.78}}}}, {"cell": 5, "atoms_M_and_X": [34, 108], "chosen_for": "a low top", "outcome": "The path has 2 saddles. With the rest of the film held, the reacting atoms have no unstable vibration at the top, so their softest stands in for it, and any rate is rougher. M and X stay bonded in the products.", "over_the_free_gas_and_the_bare_film_eV": {"before the top": {"r²SCAN+rVV10": -0.65, "r²SCAN": -0.48, "rev-vdW-DF2": -0.5, "PBE0-D3(BJ)": -0.48}, "top": {"r²SCAN+rVV10": 0.0, "r²SCAN": 0.16, "rev-vdW-DF2": 0.04, "PBE0-D3(BJ)": 0.18}, "products": {"r²SCAN+rVV10": -0.19, "r²SCAN": -0.03, "rev-vdW-DF2": -0.1, "PBE0-D3(BJ)": -0.03}}, "barrier_eV": {"r²SCAN+rVV10": 0.65, "r²SCAN": 0.65, "rev-vdW-DF2": 0.54, "PBE0-D3(BJ)": 0.66}, "r²SCAN+rVV10": {"zero-point_energies_to_add_eV": {"before the top": 0.08, "top": 0.1, "products": 0.13}, "each_step's_start,_saddle_and_end_over_the_path's_start,_at_the_search's_settings,_eV": [[0.0, 0.58, 0.4], [0.4, 0.63, 0.46]], "bare_film": {"M's_neighbours_Å": "O 1.46, O 1.55, O 1.57, O 1.57", "X's_neighbours_Å": "P 1.46", "distances_Å": {"M–X": 1.46}, "Bader_charges": {"M": 3.77, "X": -1.48}, "gap_at_Γ_eV": {"r²SCAN+rVV10": 5.32, "PBE0-D3(BJ)": 7.32}}, "before the top": {"distances_Å": {"M–X": 1.47, "M–Y": 3.35, "Y–H": 0.97, "X–H": 1.57}, "Bader_charges": {"M": 3.78, "X": -1.48, "Y": -0.81, "H": 0.76}, "Y's_neighbours_Å": "H 0.97", "gap_at_Γ_eV": {"r²SCAN+rVV10": 5.28, "PBE0-D3(BJ)": 7.28}}, "top": {"distances_Å": {"M–X": 1.56, "M–Y": 1.96, "Y–H": 2.13, "X–H": 0.98}, "Bader_charges": {"M": 3.78, "X": -1.42, "Y": -0.82, "H": 0.68}, "other_bonds_changed": {"made": {"Si–F(Y)": 1}}, "gap_at_Γ_eV": {"r²SCAN+rVV10": 5.25, "PBE0-D3(BJ)": 7.25}}, "products": {"distances_Å": {"M–X": 1.58, "M–Y": 1.71, "Y–H": 2.06, "X–H": 0.98}, "Bader_charges": {"M": 3.8, "X": -1.42, "Y": -0.82, "H": 0.67}, "Y's_neighbours_Å": "P 1.71", "gap_at_Γ_eV": {"r²SCAN+rVV10": 5.33, "PBE0-D3(BJ)": 7.34}}, "atoms_about_M_at_the_top_Å": "P(M) 0.00 0.00 0.00; O -0.70 -0.75 1.16; O 0.12 1.54 0.19; O(X) 1.00 -0.81 -0.89; O -1.17 -0.03 -1.05; F(Y) 1.51 0.10 1.24; H(H) 1.86 -1.06 -0.51; Si 1.26 2.10 1.30; Si -1.69 -1.09 -2.18; Si -1.03 -2.29 1.61; O 0.70 1.77 2.83; O -0.98 -2.55 -2.12; O 2.83 2.11 0.86; O 3.85 0.43 -0.89; O 3.37 -2.08 -0.74; Si 4.42 -0.95 -0.24; Si 3.11 -3.12 -1.96", "rates": {"25 °C": {"log10_prefactor_per_s": 11.9, "log10_rate_once_there_per_s": 0.9, "log10_rate_at_1_bar_per_s": 0.9, "its_range_over_the_methods": [0.4, 2.6], "free_energy_of_reaction_eV": 0.36}, "400 °C": {"log10_prefactor_per_s": 12.1, "log10_rate_once_there_per_s": 7.2, "log10_rate_at_1_bar_per_s": 4.3, "its_range_over_the_methods": [3.0, 4.3], "free_energy_of_reaction_eV": 0.96}, "900 °C": {"log10_prefactor_per_s": 12.2, "log10_rate_once_there_per_s": 9.4, "log10_rate_at_1_bar_per_s": 4.6, "its_range_over_the_methods": [3.9, 4.6], "free_energy_of_reaction_eV": 1.74}}}}, {"cell": 5, "atoms_M_and_X": [36, 110], "chosen_for": "a low top", "outcome": "By DFT, the molecule splits at another bond first, so only these products are given, as DFT relaxed them from the potential's. M and X stay bonded in the products.", "over_the_free_gas_and_the_bare_film_eV": {"products": {"r²SCAN+rVV10": -0.42, "r²SCAN": -0.25, "rev-vdW-DF2": -0.3, "PBE0-D3(BJ)": -0.24}}, "r²SCAN+rVV10": {"zero-point_energies_to_add_eV": {"products": 0.13}, "bare_film": {"M's_neighbours_Å": "O 1.45, O 1.56, O 1.57, O 1.58", "X's_neighbours_Å": "P 1.45", "distances_Å": {"M–X": 1.45}, "Bader_charges": {"M": 3.77, "X": -1.46}, "gap_at_Γ_eV": {"r²SCAN+rVV10": 5.32, "PBE0-D3(BJ)": 7.32}}, "products": {"distances_Å": {"M–X": 1.6, "M–Y": 1.66, "Y–H": 2.1, "X–H": 0.97}, "Bader_charges": {"M": 3.8, "X": -1.39, "Y": -0.82, "H": 0.66}, "Y's_neighbours_Å": "P 1.66", "gap_at_Γ_eV": {"r²SCAN+rVV10": 5.62, "PBE0-D3(BJ)": 7.63}}, "atoms_about_M_in_the_products_Å": "P(M) 0.00 0.00 0.00; O 0.45 0.39 1.45; O(X) 1.30 -0.64 -0.68; O -1.59 0.35 -0.06; O 0.34 1.42 -0.73; F(Y) -0.46 -1.54 0.41; H(H) 1.47 -1.56 -0.40; O -0.63 -0.80 -2.50; Si 1.69 1.96 -1.45; O 3.02 1.81 -0.52; O -1.36 -3.12 -1.75; O 2.90 -2.69 0.19; Si 4.27 -2.07 -0.47; O 3.91 -1.85 -2.04", "rates": {"25 °C": {"free_energy_of_reaction_eV": 0.13}, "400 °C": {"free_energy_of_reaction_eV": 0.73}, "900 °C": {"free_energy_of_reaction_eV": 1.5}}}}], "run_times": ["r²SCAN+rVV10 relaxation of the film alone, in VASP, 5 runs (110 atoms): 235 to 318 s each on 16 vCPUs (AMD EPYC, Intel Xeon).", "a search for the reaction's paths with the learned potential PET-MAD and D3(BJ), 17 runs (112 to 113 atoms): 893 to 10,779 s each on 8 vCPUs (AMD EPYC, Intel Xeon).", "a search for the reaction's paths with the learned potential PET-MAD and D3(BJ), 3 runs (113 atoms): 3,620 to 5,134 s each on 32 vCPUs (AMD EPYC).", "a search from other gases' saddles with the learned potential PET-MAD and D3(BJ), 10 runs (112 atoms): 385 to 2,886 s each on 8 vCPUs (AMD EPYC).", "a search for the ways between a path's saddles with the learned potential PET-MAD and D3(BJ), 4 runs (112 atoms): 40 to 92 s each on 8 vCPUs (AMD EPYC).", "r²SCAN+rVV10 search for the saddle and its two sides, in VASP, with the learned potential PET-MAD choosing the steps, 7 runs (112 atoms): 1,253 to 3,830 s each on 16 vCPUs (AMD EPYC, Intel Xeon).", "r²SCAN+rVV10 relaxation of the products, in VASP, with the learned potential PET-MAD choosing the steps, 7 runs (112 atoms): 179 to 286 s each on 16 vCPUs (AMD EPYC, Intel Xeon).", "single points in r²SCAN+rVV10, then rev-vdW-DF2, then r²SCAN, then PBE0-D3(BJ), in VASP, 24 runs (2 to 112 atoms): 238 to 1,977 s each on 16 vCPUs (AMD EPYC, Intel Xeon).", "r²SCAN+rVV10 vibrations of the reacting atoms, by finite differences, in VASP, 26 runs (110 to 112 atoms): 506 to 2,414 s each on 16 vCPUs (AMD EPYC, Intel Xeon).", "r²SCAN+rVV10 single points with no spin, opposed spins and as a triplet, in VASP, 13 runs (112 atoms): 623 to 3,333 s each on 16 vCPUs (AMD EPYC, Intel Xeon).", "r²SCAN+rVV10 relaxation of the film once the gas is taken out, in VASP, with the learned potential PET-MAD choosing the steps, 7 runs (110 atoms): 242 to 485 s each on 16 vCPUs (AMD EPYC, Intel Xeon).", "r²SCAN+rVV10 relaxation and vibrations of the free gas, in VASP (2 atoms): 341 s on 16 vCPUs (Intel Xeon)."]}